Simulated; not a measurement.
{"subject": "GaAs with N on 6.25% of the As sites (1.4×10²¹ cm⁻³)", "series": ["Dopants on 6.25% of the As sites of GaAs (1.4×10²¹ cm⁻³)", "N on As in GaAs"], "host": {"name": "GaAs", "space_group": "F-43m", "conventional_vectors_ang": {"a": [5.668, 0.0, 0.0], "b": [0.0, 5.668, 0.0], "c": [0.0, 0.0, 5.668]}, "about": "Its lattice was relaxed beforehand in our DFT code, with r²SCAN.", "conduction_edge_at": "Γ", "valence_edge_at": "Γ"}, "cell": {"about": "One neutral dopant in a periodic cell with the undoped lattice, so the dopants form an ordered array, all of them substitutional, with no pairs, clusters or compensating defects. It doesn't show whether so much can be dissolved, or how much of it would be active in a real sample. In particular, one neutral dopant can't form a negative DX centre by taking another's electron.", "formula": "Ga16As15N", "nearest_dopants_apart_ang": 9.8, "vectors_ang": [[-5.668, 5.668, 5.668], [5.668, -5.668, 5.668], [5.668, 5.668, -5.668]]}, "structure": {"method": "r²SCAN in VASP 6.6.1 (our patched build), on a k-mesh of 3×3×3, through Γ, with our own optimiser. PBEsol first relaxed 6 starts with no symmetry in a cell of 64 atoms: the dopant on its site, with its neighbours moved out or in, with a bond broken in either of two ways, and shaken. r²SCAN then relaxed the lowest few there, each with the symmetry that it nearly had, and the best once more with no symmetry and a bond stretched. The lowest, and up to three others that might be lower at this concentration, were then relaxed in this cell. A form with less symmetry is taken only if it's lower by about 0.03 eV. In r²SCAN, a dopant whose valence differs from the replaced atom's began with a moment, and unless one is given lost it, or was lower without it. A hybrid's own relaxation, which wasn't run, might trap a carrier that this leaves free.", "site": "As site, beside 4 Ga", "point_group": "-43m", "keeps_the_site's_symmetry": true, "dopant's_move_ang": 0.0, "bonds_ang": ["Ga 2.084", "Ga 2.084", "Ga 2.084", "Ga 2.084"], "the_replaced_atom's_bonds_ang": ["Ga 2.454", "Ga 2.454", "Ga 2.454", "Ga 2.454"], "atoms_near_the_dopant_ang": ["N 0.000 0.000 0.000", "Ga -1.203 -1.203 -1.203", "Ga 1.203 1.203 -1.203", "Ga 1.203 -1.203 1.203", "Ga -1.203 1.203 1.203", "As 0.000 -2.771 2.771", "As 0.000 2.771 -2.771", "As -2.771 0.000 2.771", "As -2.771 2.771 0.000", "As 0.000 -2.771 -2.771", "As 2.771 0.000 -2.771", "As 2.771 -2.771 0.000", "As -2.771 0.000 -2.771", "As -2.771 -2.771 0.000", "As 2.771 2.771 0.000", "As 2.771 0.000 2.771", "As 0.000 2.771 2.771"]}, "lattice_strain": {"method": "r²SCAN in VASP 6.6.1 (our patched build): the doped cell's stress, less the undoped cell's and corrected for the plane waves' cutoff and the forces left on its atoms, over the host's stiffness. This is the strain that would free the cell, to first order, averaged over the dopant's orientations. It includes the free carriers' own effect. The bands below are at the undoped lattice, and the gap's further change is the undoped host's under this strain, in r²SCAN.", "known_error": "Against measured lattices, for 17 dopants in Si, Ge, diamond, GaAs, GaSb and two oxides, the median error in the strain over the dopants' density was 0.25 Å³, or 9%, with every sign right, which passed our check. In those oxides, Nb's in SrTiO₃ was 1% too large, and Sn's in In₂O₃ 37% too small. It has no layered host.", "mean_linear_strain_percent": -1.284, "linear_strain_over_the_dopants'_density_ang3": -9.35, "gap's_further_change_eV": 0.308}, "bands": {"method": "Each method is a self-consistent run in VASP 6.6.1 (our patched build) on the structure above, with a Gaussian smearing of 0.08 eV and no spin–orbit coupling. Our own script unfolds its orbitals by projecting them on the host's Bloch states. A doped cell's band edge is where most of the weight of the host's edge state has gone, so the dopant's own states may lie in the gap beyond it. Where the dopant splits degenerate states, an edge or valley is the mean of those that fold onto one k-point of the cell. Changes are from the same cell with no dopant, and an edge's own shift is against the mean potential at the cores of the host's atoms beyond the dopant's neighbours. A share on an atom is that of the weight within all the atoms' spheres. Carriers count as free where over half of their orbital (or 35%, if that gives a whole number of them) lies on the host's few states nearest the edge, or nearly all on its nearest dozen, and the edge itself holds some. Two filled orbitals that share one such state evenly count as one. The plane waves reach 430 eV, with the PAW files As_GW, Ga_d_GW and N_GW. The array folds host states near the conduction edge onto each other, and the dopant's self-consistent potential mixes them. The scattering potential is the root-mean-square matrix element between those that first become nearly level, about 0.41 eV from the edge and 1.11 Å⁻¹ apart, times the cell's volume. Where a second band is nearly level at the same wavevector, the mean includes the element with it too, which may be zero by symmetry. In the Born approximation the rate of scattering between them goes as its square. It isn't a mobility, and says nothing of scattering between other states. It's left out where the dopant mixes them strongly with further levels.", "known_error": "For 11 isovalent dopants in tetrahedral hosts and In₂O₃, HSE06's change of gap, with the lattice free, always had the measured sign, and a median error of 0.02 eV, or 18% (15 to 34% in the meta-GGAs). It missed our check on the differences between one host's dopants. In our tests on F in ZnO and Al in Si, a cutoff of 620 eV with finer grids moved the meta-GGAs' change of gap, Fermi level and mass by at most 1%. For Al in 54 atoms of Si, a finer k-mesh moved HSE06's by 3%, 1% and under 1%. The array's shape matters. For 147 dopants in two shapes of cell, scaled to one concentration, r²SCAN's change of gap differed by a median of 0.012 eV (28% of it), and for one in ten by over 0.04 eV, or more than its own size. ", "HSE06, a screened hybrid": {"k_mesh": "2×2×2, shifted off Γ", "spin": "It was run without spin.", "outcome": "It gives no free carriers.", "undoped_gap_eV": 1.3, "gap_change_eV": -0.674, "conduction_edge": {"shift_eV": -0.751, "weight_kept_percent": 74, "on_the_dopant_percent": 6.3, "split_between": [{"shift_eV": -0.751, "weight_percent": 74}, {"shift_eV": 0.94, "weight_percent": 10}, {"shift_eV": 1.579, "weight_percent": 12}]}, "valence_edge": {"shift_eV": -0.077, "weight_kept_percent": 90, "on_the_dopant_percent": 2.5}, "gap_between_the_cell's_filled_and_empty_bands_at_the_k_points_run_eV": 0.626, "next_valleys": [{"band": "conduction", "at": "L", "from_the_edge_when_undoped_eV": 0.414, "change_eV": null}], "scattering_potential_for_electrons_eV_ang3": 110.0}, "r²SCAN, a meta-GGA": {"k_mesh": "6×6×6, shifted off Γ", "spin": "It was run without spin.", "outcome": "It gives no free carriers.", "gap_change_eV": -0.661, "conduction_edge": {"shift_eV": -0.742, "weight_kept_percent": 74, "on_the_dopant_percent": 6.3, "split_between": [{"shift_eV": -0.742, "weight_percent": 73}, {"shift_eV": 1.0, "weight_percent": 11}, {"shift_eV": 1.532, "weight_percent": 12}]}, "valence_edge": {"shift_eV": -0.081, "weight_kept_percent": 90, "on_the_dopant_percent": 2.8}, "gap_between_the_cell's_filled_and_empty_bands_at_the_k_points_run_eV": 0.263, "next_valleys": [{"band": "conduction", "at": "L", "from_the_edge_when_undoped_eV": 0.411, "change_eV": null}], "scattering_potential_for_electrons_eV_ang3": 110.0}, "TASK, a meta-GGA made for band gaps": {"k_mesh": "6×6×6, shifted off Γ", "spin": "It was run without spin.", "outcome": "It gives no free carriers.", "gap_change_eV": -0.745, "conduction_edge": {"shift_eV": -0.82, "weight_kept_percent": 71, "on_the_dopant_percent": 6.8, "split_between": [{"shift_eV": -0.82, "weight_percent": 71}, {"shift_eV": 1.119, "weight_percent": 14}, {"shift_eV": 1.484, "weight_percent": 11}]}, "valence_edge": {"shift_eV": -0.075, "weight_kept_percent": 90, "on_the_dopant_percent": 2.6}, "gap_between_the_cell's_filled_and_empty_bands_at_the_k_points_run_eV": 0.792, "next_valleys": [{"band": "conduction", "at": "L", "from_the_edge_when_undoped_eV": 0.34, "change_eV": null}], "scattering_potential_for_electrons_eV_ang3": 120.0}, "LAK, a meta-GGA made for gaps and bonding": {"k_mesh": "6×6×6, shifted off Γ", "spin": "It was run without spin.", "outcome": "It gives no free carriers.", "gap_change_eV": -0.745, "conduction_edge": {"shift_eV": -0.816, "weight_kept_percent": 70, "on_the_dopant_percent": 6.6, "split_between": [{"shift_eV": -0.816, "weight_percent": 69}, {"shift_eV": 0.823, "weight_percent": 12}, {"shift_eV": 1.369, "weight_percent": 14}]}, "valence_edge": {"shift_eV": -0.071, "weight_kept_percent": 90, "on_the_dopant_percent": 2.6}, "gap_between_the_cell's_filled_and_empty_bands_at_the_k_points_run_eV": 0.659, "next_valleys": [{"band": "conduction", "at": "L", "from_the_edge_when_undoped_eV": 0.276, "change_eV": null}], "scattering_potential_for_electrons_eV_ang3": 110.0}, "agreement": "The methods agree on the number of free carriers. At the undoped lattice the gap narrows in HSE06, r²SCAN, TASK and LAK."}, "repeat_in_a_second_code": {"method": "This case was drawn to be run in PBEsol in both VASP and Quantum ESPRESSO 7.5 (PseudoDojo's norm-conserving potentials, at 90 Ry), on the same structure and k-points. That tests the programs and potentials, and not the functional or our unfolding, since both take VASP's weights. Nor are these strains predictions, as the atoms aren't at rest in PBEsol.", "gap_change_eV": {"VASP": -0.557, "Quantum ESPRESSO": -0.551, "difference_percent": 1}, "scattering_potential_for_electrons_eV_ang3": {"VASP": 99, "Quantum ESPRESSO": 98, "difference_percent": -1}, "linear_strain_over_the_dopants'_density_ang3": {"VASP": -8.65, "Quantum ESPRESSO": -8.63, "difference_percent": 0}}, "run_times": ["PBEsol bands of the doped cell in Quantum ESPRESSO (32 atoms): 615 s on 32 vCPUs (AMD EPYC).", "PBEsol bands of the undoped cell in Quantum ESPRESSO (32 atoms): 362 s on 32 vCPUs (Intel Xeon)."]}